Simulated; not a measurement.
{"formula": "ScPd5Zn4", "space_group": "P4/mmm", "property": "orbital make-up of the electronic states", "method": {"name": "r²SCAN, with Löwdin's projections of the states", "program": "our DFT code", "known_error": "In our tests on 61 crystals, our DFT code and VASP agreed within 0.05 eV on a centre and 1 point on a share nine times in ten, but another choice of orbitals often changes a share by 10 to 60% of itself, and typically moves a centre by 0.1 eV, or by 0.3 for an early metal's d and 0.7 for a metal's p."}, "notes": ["Our DFT code projects the states on free atoms' orbitals, made orthogonal by Löwdin's method, and our own script averages over energy, so counts and shares are approximate.", "A shell's centre is the mean energy of the middle 80% of its filled states, over all its element's atoms, and its marks are the means around their 10% and 90% points. Its count includes its share of the bonds, so a formally empty shell has one too.", "In our tests against measurement (in arXiv:1505.05245 and arXiv:2007.11150), r²SCAN put the d states of Zn and Cd 1.6 to 3.2 eV too high.", "Energies are from the Fermi level, and states are counted down to −12 eV, or −17 for Sc 3d and Zn 3d. A shell may have gaps between its marks, so its centre is a mean and needn't be a level. Weight in a distant band can pull a mark far out, and the centre too.", "Densities of states are of both spins, and are converged to about 5%, except beside narrow peaks and in dips. Those at the Fermi level are averaged over about 0.1 eV, so beside a steep edge they take in its tail.", "The d shell of Sc is wide enough to take in part of the neighbours' states, so its weight in the filled states and at the Fermi level can be too high."], "caution": "Some of these results are doubtful; see the notes after them.", "values": {"filled_shells": {"Sc 3d": {"electrons_per_atom": 1.8, "centre_eV": -2.76, "lower_mark_eV": -5.0, "upper_mark_eV": -0.4}, "Pd 4d": {"electrons_per_atom": 9.5, "centre_eV": -3.43, "lower_mark_eV": -5.3, "upper_mark_eV": -2.1}, "Zn 3d": {"electrons_per_atom": 10.0, "centre_eV": -7.5, "lower_mark_eV": -7.8, "upper_mark_eV": -6.7}}, "states_at_the_fermi_level_per_eV_per_atom": 0.29, "mean_states_per_eV_per_atom_in_ranges_from_the_fermi_level": {"−1.5 to 0 eV": 0.29, "−0.3 to 0 eV": 0.29, "0 to 0.3 eV": 0.32, "0 to 1.5 eV": 0.42}, "shares_at_the_fermi_level_percent": {"Pd 4d": 24, "Sc 3d": 16, "Zn 3d": 1, "the rest": 59}, "states_at_the_fermi_level_per_eV_per_atom_of_its_element": {"Sc 3d": 0.46, "Pd 4d": 0.14, "Zn 3d": 0.006}}, "structure": {"cell": {"a": 3.185, "c": 14.486}, "sites": [["Sc", "1a", 0, 0, 0], ["Pd", "1d", 0.5, 0.5, 0.5], ["Pd", "2h", 0.5, 0.5, 0.1092], ["Pd", "2h", 0.5, 0.5, 0.3046], ["Zn", "2g", 0, 0, 0.2101], ["Zn", "2g", 0, 0, 0.4025]], "relaxed_in": "r²SCAN", "starting_structure": "a calculated one from the Alexandria database"}, "ground_state": {"method": "r²SCAN", "program": "our DFT code", "energy_above_hull_meV_per_atom": 34, "magnetic_order": "none"}, "notes_on_the_results": {"notes": ["Within 1.5 eV of the Fermi level the density of states, per eV and atom and averaged over about 0.1 eV, is highest (0.58) at +1.40 eV. Within 1.5 eV of the Fermi level it is lowest (0.21) at −1.15 eV.", "The rest of the states lies in shells that aren't named, such as most elements' outer s, or in no orbital, as between the atoms. At the Fermi level it is so large that the named shells are a poor description. Most metals' empty p shells aren't projected on, so their neighbours' counts and shares take in part of that weight."]}, "run_times": {"this_property": ["Our DFT code, r²SCAN single point with density of states (10 atoms, 363 k-points, 2,205-point k-mesh for the density of states): 16 s on 16 vCPUs (AMD EPYC)."]}}